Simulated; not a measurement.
{"formula": "Hf5Ru4Cu", "space_group": "P4/mmm", "property": "relaxed structure and formation energy", "method": {"name": "r²SCAN", "program": "dft", "known_error": "On alloys and other crystals with few anions or none in our tests, it missed measured formation enthalpies by 0.05 eV per atom and volumes by 1.5% on average. Its competing phases and elements may have used any of our builds. Put on one zero, their energies agreed within 0.13 meV per atom in nine of ten, but about one magnetic run in fifty ended in another state."}, "notes": ["A learned potential took the relaxation's first steps, and DFT finished it. No distortion of lower symmetry was looked for, except any that an order of spins or orbitals brings, so the crystal may be unstable against one.", "The values with spin–orbit coupling rest on a further run, with no atom moved. All the others leave it out.", "The hull is built from a list of measured and predicted phases of these elements, in the same method. Most of those were relaxed by a learned potential and then loosely by DFT, which in a few left the potential's cell as it was.", "In our tests the cohesive energies of 22 transition metals missed by 0.4 eV per atom on average, and a compound carries its elements' errors in proportion.", "The states at the Fermi level are averaged over about 0.1 eV.", "A label such as Hf1 counts that element's sites, in the structure's order.", "The formation energy is relative to hcp Hf, hcp Ru and fcc Cu.", "Our list of phases has no other structure of this formula, so none was compared."], "structure": {"cell": {"a": 3.217, "c": 16.294}, "sites": [["Hf", "1a", 0, 0, 0], ["Hf", "2g", 0, 0, 0.1992], ["Hf", "2g", 0, 0, 0.3991], ["Ru", "2h", 0.5, 0.5, 0.0996], ["Ru", "2h", 0.5, 0.5, 0.2994], ["Cu", "1d", 0.5, 0.5, 0.5]], "relaxed_in": "r²SCAN", "before_relaxation": {"source": "a calculated one from the Alexandria database", "space_group": "P4/mmm", "cell": {"a": 3.227, "c": 16.435}, "sites": [["Hf", "1a", 0, 0, 0], ["Hf", "2g", 0, 0, 0.1993], ["Hf", "2g", 0, 0, 0.3987], ["Ru", "2h", 0.5, 0.5, 0.0995], ["Ru", "2h", 0.5, 0.5, 0.2991], ["Cu", "1d", 0.5, 0.5, 0.5]]}}, "values": {"formation_energy_eV_per_atom": -0.707, "energy_above_hull_meV_per_atom": 20, "cohesive_energy_eV_per_atom": 6.8, "band_gap_eV": 0.0, "states_at_fermi_level_per_eV_per_atom": 0.33, "unenhanced_sommerfeld_coefficient_mJ_per_K2_per_mol_of_atoms": 0.78, "density_g_per_cm3": 13.39, "volume_Å3_per_atom": 16.86, "magnetic_order": "none", "formation_energy_with_spin_orbit_eV_per_atom": -0.715, "band_gap_with_spin_orbit_eV": 0.0, "states_at_fermi_level_with_spin_orbit_per_eV_per_atom": 0.33, "dimensions_of_bonding": 3, "is_polar": false, "nearest_neighbours_Å": {"Hf–Ru": 2.79, "Hf–Cu": 2.81}, "neighbours": {"Hf1": "8 Ru at 2.79 Å and 6 Hf (4 at 3.22 and 2 at 3.25 Å)", "Hf2": "8 Ru (4 at 2.79 and 4 at 2.80 Å) and 6 Hf (4 at 3.22, 1 at 3.25 and 1 at 3.26 Å)", "Hf3": "4 Ru at 2.79 Å, 4 Cu at 2.81 Å and 6 Hf (4 at 3.22, 1 at 3.26 and 1 at 3.29 Å)", "Ru1": "8 Hf at 2.79 Å and 6 Ru (4 at 3.22, 1 at 3.25 and 1 at 3.26 Å)", "Ru2": "8 Hf (4 at 2.79 and 4 at 2.80 Å), 5 Ru (4 at 3.22 and 1 at 3.26 Å) and 1 Cu at 3.27 Å", "Cu": "8 Hf at 2.81 Å, 4 Cu at 3.22 Å and 2 Ru at 3.27 Å"}, "lowest_mixture_of_other_formulas": [{"formula": "HfRu", "space_group": "Pm-3m", "share_of_atoms": 0.8, "formation_energy_eV_per_atom": -0.864, "structure_is_from": "the Materials Project"}, {"formula": "Hf7Cu10", "space_group": "Cmce", "share_of_atoms": 0.131, "formation_energy_eV_per_atom": -0.19, "structure_is_from": "the Materials Project"}, {"formula": "Hf2Cu", "space_group": "I4/mmm", "share_of_atoms": 0.069, "formation_energy_eV_per_atom": -0.153, "structure_is_from": "the Materials Project"}], "energy_above_that_mixture_meV_per_atom": 20}, "notes_on_the_results": {"notes": ["No lower state came from starting with parallel or opposed spins."]}, "run_times": {"relaxation_and_ground_state": ["The learned potential PET-MAD, first guess at the structure, which DFT may not use (10 atoms): 16 s on 4 vCPUs (AMD EPYC).", "r²SCAN single point, 7 runs (10 atoms): from 12 s (256 k-points, light settings) to 37 s (256 k-points, spin-polarised, light settings) on 4 vCPUs, summing to 2.8 min.", "r²SCAN single point, 4 runs (20 atoms, 128 k-points, spin-polarised, light settings): 12 to 48 s each on 16 vCPUs, summing to 90 s.", "r²SCAN relaxation, 2 runs (10 atoms): 11 s (256 k-points, 6 steps) and 13 s (484 k-points, 5 steps) on 16 vCPUs (AMD EPYC).", "r²SCAN single point with band energies (10 atoms, 288 k-points, bands at 145 k-points): 11 s on 16 vCPUs (AMD EPYC).", "r²SCAN single point with density of states (10 atoms, 162 k-points, 1,296-point k-mesh for the density of states): 42 s on 4 vCPUs (Intel Xeon).", "r²SCAN+SOC single point with density of states (10 atoms, 162 k-points, 1,296-point k-mesh for the density of states): 31 s on 16 vCPUs (AMD EPYC).", "Together these used 56 vCPU-minutes."]}}